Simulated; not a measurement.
{"formula": "CaNi3Ge2", "space_group": "P6/mmm", "property": "relaxed structure and formation energy", "method": {"name": "r²SCAN", "program": "dft", "known_error": "On alloys and other crystals with few anions or none in our tests, it missed measured formation enthalpies by 0.05 eV per atom and volumes by 1.5% on average. Its competing phases and elements may have used any of our builds. Put on one zero, their energies agreed within 0.13 meV per atom in nine of ten, but about one magnetic run in fifty ended in another state."}, "notes": ["A learned potential took the relaxation's first steps, and DFT finished it. No distortion of lower symmetry was looked for, except any that an order of spins or orbitals brings, so the crystal may be unstable against one.", "The hull is built from a list of measured and predicted phases of these elements, in the same method. Most of those were relaxed by a learned potential and then loosely by DFT, which in a few left the potential's cell as it was.", "In our tests the cohesive energies of 22 transition metals missed by 0.4 eV per atom on average, and a compound carries its elements' errors in proportion.", "The states at the Fermi level are averaged over about 0.1 eV.", "The formation energy is relative to fcc Ca, ferromagnetic fcc Ni and diamond Ge."], "caution": "Some of these results are doubtful; see the notes after them.", "structure": {"cell": {"a": 5.297, "c": 3.669}, "sites": [["Ca", "1a", 0, 0, 0], ["Ni", "3g", 0.5, 0, 0.5], ["Ge", "2c", "1/3", "2/3", 0]], "relaxed_in": "r²SCAN", "before_relaxation": {"source": "a calculated one from the Alexandria database", "space_group": "P6/mmm", "cell": {"a": 5.339, "c": 3.722}, "sites": [["Ca", "1a", 0, 0, 0], ["Ni", "3g", 0.5, 0, 0.5], ["Ge", "2c", "1/3", "2/3", 0]]}}, "values": {"formation_energy_eV_per_atom": -0.437, "energy_above_hull_meV_per_atom": 41, "cohesive_energy_eV_per_atom": 4.4, "band_gap_eV": 0.0, "states_at_fermi_level_per_eV_per_atom": 0.71, "unenhanced_sommerfeld_coefficient_mJ_per_K2_per_mol_of_atoms": 1.68, "density_g_per_cm3": 6.73, "volume_Å3_per_atom": 14.86, "magnetic_order": "none", "dimensions_of_bonding": 3, "is_polar": false, "nearest_neighbours_Å": {"Ni–Ge": 2.39, "Ca–Ge": 3.06}, "neighbours": {"Ca": "6 Ge at 3.06 Å, 12 Ni at 3.22 Å and 2 Ca at 3.67 Å", "Ni": "4 Ge at 2.39 Å, 4 Ni at 2.65 Å and 4 Ca at 3.22 Å", "Ge": "6 Ni at 2.39 Å, 3 Ca at 3.06 Å and 3 Ge at 3.06 Å"}, "lowest_mixture_of_other_formulas": [{"formula": "Ca5Ni17Ge8", "space_group": "Amm2", "share_of_atoms": 0.385, "formation_energy_eV_per_atom": -0.421, "structure_is_from": "the Materials Project"}, {"formula": "CaNi2Ge2", "space_group": "I4/mmm", "share_of_atoms": 0.385, "formation_energy_eV_per_atom": -0.557, "structure_is_from": "the Materials Project"}, {"formula": "CaNi5Ge3", "space_group": "Cmcm", "share_of_atoms": 0.231, "formation_energy_eV_per_atom": -0.425, "structure_is_from": "Alexandria"}], "energy_above_that_mixture_meV_per_atom": 37}, "notes_on_the_results": {"notes": ["The crystal lies 41 meV per atom above another structure of this formula, one built by analogy with a form of SrNi₃Ge₂, in space group P6_3/mmc. That structure has a formation energy of −0.478 eV per atom and 15.5 Å³ per atom, and is listed with 12 atoms in its primitive cell. On its own mesh of k-points, that structure's gap is zero in r²SCAN.", "No lower state came from starting with parallel or opposed spins."]}, "run_times": {"relaxation_and_ground_state": ["The learned potential PET-OMat, first guess at the structure, which DFT may not use (6 atoms): 12 s on 4 vCPUs (AMD EPYC).", "r²SCAN single point, 9 runs: from 10 s (6 atoms, 150 k-points, spin-polarised) to 27 s (6 atoms, 490 k-points, spin-polarised, light settings) on 4 vCPUs (Intel Xeon), summing to 2.3 min.", "r²SCAN single point, 3 runs (12 atoms, spin-polarised, light settings): from 12 s (245 k-points) to 14 s (240 k-points) on 16 vCPUs (Intel Xeon), summing to 38 s.", "r²SCAN relaxation (6 atoms, 490 k-points, 6 steps): 18 s on 4 vCPUs (Intel Xeon).", "r²SCAN relaxation (6 atoms, 1,400 k-points, 5 steps): 8 s on 16 vCPUs (Intel Xeon).", "r²SCAN single point with band energies (6 atoms, 704 k-points, bands at 212 k-points): 14 s on 4 vCPUs (Intel Xeon).", "Together these used 24 vCPU-minutes."]}}